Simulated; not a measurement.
{"material": "amorphous B₀.₈Dy₀.₂O₁.₅ on 4H-SiC", "family": "amorphous insulators on GaN and silicon carbide", "design": {"channel": "4H-SiC", "host": "B", "guest": "Dy", "share": 0.2, "nitrogen": 0}, "what": "one periodic stack of amorphous B₀.₈Dy₀.₂O₁.₅ and 4H-SiC(0001), with two interfaces", "formula": "Dy9B37C120H24O81Si120", "method": "Quenched from the melt with the learned potential PET-MAD, and partly relaxed in r²SCAN (our DFT code) with the channel's inner planes held. The barriers use this stack's line-up, HSE06 edges for the channel, and dielectric-dependent PBE0 edges for the vibrating glass. The channel is two mirrored halves, whose backs are capped with hydrogen and face each other across a gap.", "check_against_measurements": {"summary": "Barriers for holes were compared with 18 photoemission values from three groups, mostly of simple oxides on GaN. A change of insulator within one group's values was 0.63 eV off, against 1.03 eV for predicting no change, but among the metal oxides alone it was hardly better than predicting no change. Barriers for electrons failed the same check (1.6 eV off, no better than no change), and oxynitrides, the interface's own dipole and the other properties are unchecked.", "properties": {"barrier for holes": {"bar": "missed, with an error in a change of 0.63 eV, where 0.5 was allowed and predicting no change gives 1.03", "least_change_taken_as_resolved": "0.65 eV"}}, "failed": {"barrier for electrons": "an error in a change of 1.63 eV, against a bar of 0.50 and 1.60 for predicting no change"}}, "known_limit": "Against 12 measured cases on GaN and SiC, ten of this method's conduction edges were within about 0.8 eV, as often high as low. MgO's was about 3 eV too low, and that of an oxide of Al and Ti 1.5 eV too high. So a change in the barrier for electrons between insulators was no better than predicting none. Where our DFT code holds a lanthanide's 4f shell in the core, it uses pslibrary's PAW files with an added f projector. That projector was set by agreement with VASP, so a repeat in VASP isn't wholly independent.", "caveats": ["The learned potential treated Dy as Y. DFT has Dy with its 4f shell in the core, so the edges leave out any 4f levels.", "By our own rule, a cell is partly crystallised if its cations' strongest Bragg peak is over half a perfect crystal's. Glassy ones have 0.15 to 0.4 of it, and some lie between.", "The hybrid's gaps of these glasses can miss those of real films by about 2 eV either way. Silica's is 9.9 eV against a measured 8.9 (Afanas'ev and Stesmans, 2000), and MgO's barriers on GaN are 2.3 eV for holes and 0.1 for electrons, against a measured 1.2 and 2.8 (Supardan and colleagues, 2019)."], "quench_ps": 13.8, "partly_crystallised": false, "strongest_bragg_peak_of_the_cations": 0.127, "barriers_ev": {"electrons": 1.948, "holes": 3.431}, "r2scan_gap_at_one_k_point_ev": 3.085, "largest_force_left_ev_angstrom": 0.131, "structure_from_learned_potential": {"lattice_angstrom": [[9.228, 5.328, 0.0], [-9.228, 5.328, 0.0], [0.0, 0.0, 45.101]], "sites_fractional": [["Si", 0.0094, 0.5066, 0.6072], ["Si", 0.1735, 0.8393, 0.6063], ["Si", 0.0047, 0.0093, 0.6078], ["Si", 0.1638, 0.33, 0.6064], ["Si", 0.3319, 0.6665, 0.6042], ["Si", 0.3346, 0.1679, 0.6093], ["Si", 0.5016, 0.4977, 0.611], ["Si", 0.6633, 0.83, 0.6085], ["Si", 0.4931, 0.9952, 0.6075], ["Si", 0.6694, 0.3299, 0.6081], ["Si", 0.8357, 0.671, 0.6095], ["Si", 0.8293, 0.1677, 0.6068], ["C", 0.1676, 0.671, 0.5915], ["C", 0.3349, 0.004, 0.5925], ["C", 0.1696, 0.1686, 0.5928], ["C", 0.3339, 0.4975, 0.5942], ["C", 0.5005, 0.8331, 0.5931], ["C", 0.5034, 0.3336, 0.5952], ["C", 0.6671, 0.6657, 0.5948], ["C", 0.8322, 0.0002, 0.5949], ["C", 0.6622, 0.1622, 0.5932], ["C", 0.837, 0.5027, 0.5956], ["C", 0.0025, 0.8383, 0.5952], ["C", 0.9987, 0.3346, 0.5932], ["Si", 0.1664, 0.6674, 0.5507], ["Si", 0.3339, 0.0013, 0.5515], ["Si", 0.1675, 0.1668, 0.5516], ["Si", 0.3339, 0.4989, 0.5521], ["Si", 0.5005, 0.8337, 0.5515], ["Si", 0.5005, 0.3334, 0.5528], ["Si", 0.6664, 0.666, 0.5526], ["Si", 0.833, 0.9998, 0.5523], ["Si", 0.6651, 0.1656, 0.5517], ["Si", 0.8338, 0.5007, 0.5526], ["Si", 0.0003, 0.8344, 0.5524], ["Si", 0.9997, 0.3337, 0.5516], ["C", 0.1667, 0.5, 0.538], ["C", 0.3333, 0.8333, 0.538], ["C", 0.1667, 1.0, 0.538], ["C", 0.3333, 0.3333, 0.538], ["C", 0.5, 0.6667, 0.538], ["C", 0.5, 0.1667, 0.538], ["C", 0.6667, 0.5, 0.538], ["C", 0.8333, 0.8333, 0.538], ["C", 0.6667, 1.0, 0.538], ["C", 0.8333, 0.3333, 0.538], ["C", 0.0, 0.6667, 0.538], ["C", 0.0, 0.1667, 0.538], ["Si", 0.1667, 0.5, 0.496], ["Si", 0.3333, 0.8333, 0.496], ["Si", 0.1667, 1.0, 0.496], ["Si", 0.3333, 0.3333, 0.496], ["Si", 0.5, 0.6667, 0.496], ["Si", 0.5, 0.1667, 0.496], ["Si", 0.6667, 0.5, 0.496], ["Si", 0.8333, 0.8333, 0.496], ["Si", 0.6667, 1.0, 0.496], ["Si", 0.8333, 0.3333, 0.496], ["Si", 0.0, 0.6667, 0.496], ["Si", 0.0, 0.1667, 0.496], ["C", 0.1667, 0.6667, 0.482], ["C", 0.3333, 0.0, 0.482], ["C", 0.1667, 0.1667, 0.482], ["C", 0.3333, 0.5, 0.482], ["C", 0.5, 0.8333, 0.482], ["C", 0.5, 0.3333, 0.482], ["C", 0.6667, 0.6667, 0.482], ["C", 0.8333, 0.0, 0.482], ["C", 0.6667, 0.1667, 0.482], ["C", 0.8333, 0.5, 0.482], ["C", 0.0, 0.8333, 0.482], ["C", 0.0, 0.3333, 0.482], ["Si", 0.1667, 0.6667, 0.4401], ["Si", 0.3333, 0.0, 0.4401], ["Si", 0.1667, 0.1667, 0.4401], ["Si", 0.3333, 0.5, 0.4401], ["Si", 0.5, 0.8333, 0.4401], ["Si", 0.5, 0.3333, 0.4401], ["Si", 0.6667, 0.6667, 0.4401], ["Si", 0.8333, 0.0, 0.4401], ["Si", 0.6667, 0.1667, 0.4401], ["Si", 0.8333, 0.5, 0.4401], ["Si", 0.0, 0.8333, 0.4401], ["Si", 0.0, 0.3333, 0.4401], ["C", 1.0, 0.5, 0.4263], ["C", 0.1667, 0.8333, 0.4263], ["C", 0.0, 0.0, 0.4263], ["C", 0.1667, 0.3333, 0.4263], ["C", 0.3333, 0.6667, 0.4263], ["C", 0.3333, 0.1667, 0.4263], ["C", 0.5, 0.5, 0.4263], ["C", 0.6667, 0.8333, 0.4263], ["C", 0.5, 1.0, 0.4263], ["C", 0.6667, 0.3333, 0.4263], ["C", 0.8333, 0.6667, 0.4263], ["C", 0.8333, 0.1667, 0.4263], ["Si", 1.0, 0.5, 0.3843], ["Si", 0.1667, 0.8333, 0.3843], ["Si", 0.0, 0.0, 0.3843], ["Si", 0.1667, 0.3333, 0.3843], ["Si", 0.3333, 0.6667, 0.3843], ["Si", 0.3333, 0.1667, 0.3843], ["Si", 0.5, 0.5, 0.3843], ["Si", 0.6667, 0.8333, 0.3843], ["Si", 0.5, 1.0, 0.3843], ["Si", 0.6667, 0.3333, 0.3843], ["Si", 0.8333, 0.6667, 0.3843], ["Si", 0.8333, 0.1667, 0.3843], ["C", 0.1667, 0.6667, 0.3703], ["C", 0.3333, 0.0, 0.3703], ["C", 0.1667, 0.1667, 0.3703], ["C", 0.3333, 0.5, 0.3703], ["C", 0.5, 0.8333, 0.3703], ["C", 0.5, 0.3333, 0.3703], ["C", 0.6667, 0.6667, 0.3703], ["C", 0.8333, 0.0, 0.3703], ["C", 0.6667, 0.1667, 0.3703], ["C", 0.8333, 0.5, 0.3703], ["C", 0.0, 0.8333, 0.3703], ["C", 0.0, 0.3333, 0.3703], ["H", 0.1667, 0.6667, 0.3466], ["H", 0.3333, 0.0, 0.3466], ["H", 0.1667, 0.1667, 0.3466], ["H", 0.3333, 0.5, 0.3466], ["H", 0.5, 0.8333, 0.3466], ["H", 0.5, 0.3333, 0.3466], ["H", 0.6667, 0.6667, 0.3466], ["H", 0.8333, 0.0, 0.3466], ["H", 0.6667, 0.1667, 0.3466], ["H", 0.8333, 0.5, 0.3466], ["H", 0.0, 0.8333, 0.3466], ["H", 0.0, 0.3333, 0.3466], ["Si", 0.0029, 0.5078, 0.0006], ["Si", 0.1639, 0.8301, 0.0011], ["Si", 0.9995, 0.0118, 0.9991], ["Si", 0.1642, 0.333, 0.9999], ["Si", 0.3257, 0.667, 0.9998], ["Si", 0.3333, 0.1657, 0.9989], ["Si", 0.4973, 0.5001, 0.9986], ["Si", 0.6629, 0.8328, 0.0004], ["Si", 0.4968, 0.0006, 0.9996], ["Si", 0.6667, 0.3327, 0.0003], ["Si", 0.8265, 0.6755, 0.9974], ["Si", 0.8271, 0.1701, 0.003], ["C", 0.1647, 0.6685, 0.0164], ["C", 0.3295, 0.9992, 0.014], ["C", 0.1679, 0.1696, 0.0139], ["C", 0.3302, 0.5004, 0.0128], ["C", 0.4967, 0.8328, 0.0132], ["C", 0.4995, 0.3337, 0.0129], ["C", 0.6621, 0.6666, 0.0141], ["C", 0.8303, 0.0024, 0.014], ["C", 0.6613, 0.1668, 0.0157], ["C", 0.8321, 0.5066, 0.012], ["C", 0.9974, 0.8392, 0.0115], ["C", 0.9993, 0.3365, 0.0141], ["Si", 0.1666, 0.667, 0.0568], ["Si", 0.3328, 1.0, 0.0557], ["Si", 0.1671, 0.167, 0.0557], ["Si", 0.3328, 0.5, 0.0552], ["Si", 0.4992, 0.8331, 0.0554], ["Si", 0.4999, 0.3332, 0.0552], ["Si", 0.6658, 0.6661, 0.0556], ["Si", 0.8329, 0.0001, 0.0559], ["Si", 0.6652, 0.1665, 0.0566], ["Si", 0.833, 0.502, 0.055], ["Si", 0.9993, 0.8344, 0.0549], ["Si", 0.0006, 0.3345, 0.056], ["C", 0.1667, 0.5, 0.0697], ["C", 0.3333, 0.8333, 0.0697], ["C", 0.1667, 1.0, 0.0697], ["C", 0.3333, 0.3333, 0.0697], ["C", 0.5, 0.6667, 0.0697], ["C", 0.5, 0.1667, 0.0697], ["C", 0.6667, 0.5, 0.0697], ["C", 0.8333, 0.8333, 0.0697], ["C", 0.6667, 1.0, 0.0697], ["C", 0.8333, 0.3333, 0.0697], ["C", 0.0, 0.6667, 0.0697], ["C", 0.0, 0.1667, 0.0697], ["Si", 0.1667, 0.5, 0.1117], ["Si", 0.3333, 0.8333, 0.1117], ["Si", 0.1667, 1.0, 0.1117], ["Si", 0.3333, 0.3333, 0.1117], ["Si", 0.5, 0.6667, 0.1117], ["Si", 0.5, 0.1667, 0.1117], ["Si", 0.6667, 0.5, 0.1117], ["Si", 0.8333, 0.8333, 0.1117], ["Si", 0.6667, 1.0, 0.1117], ["Si", 0.8333, 0.3333, 0.1117], ["Si", 0.0, 0.6667, 0.1117], ["Si", 0.0, 0.1667, 0.1117], ["C", 0.1667, 0.6667, 0.1256], ["C", 0.3333, 0.0, 0.1256], ["C", 0.1667, 0.1667, 0.1256], ["C", 0.3333, 0.5, 0.1256], ["C", 0.5, 0.8333, 0.1256], ["C", 0.5, 0.3333, 0.1256], ["C", 0.6667, 0.6667, 0.1256], ["C", 0.8333, 0.0, 0.1256], ["C", 0.6667, 0.1667, 0.1256], ["C", 0.8333, 0.5, 0.1256], ["C", 0.0, 0.8333, 0.1256], ["C", 0.0, 0.3333, 0.1256], ["Si", 0.1667, 0.6667, 0.1675], ["Si", 0.3333, 0.0, 0.1675], ["Si", 0.1667, 0.1667, 0.1675], ["Si", 0.3333, 0.5, 0.1675], ["Si", 0.5, 0.8333, 0.1675], ["Si", 0.5, 0.3333, 0.1675], ["Si", 0.6667, 0.6667, 0.1675], ["Si", 0.8333, 0.0, 0.1675], ["Si", 0.6667, 0.1667, 0.1675], ["Si", 0.8333, 0.5, 0.1675], ["Si", 0.0, 0.8333, 0.1675], ["Si", 0.0, 0.3333, 0.1675], ["C", 1.0, 0.5, 0.1813], ["C", 0.1667, 0.8333, 0.1813], ["C", 0.0, 0.0, 0.1813], ["C", 0.1667, 0.3333, 0.1813], ["C", 0.3333, 0.6667, 0.1813], ["C", 0.3333, 0.1667, 0.1813], ["C", 0.5, 0.5, 0.1813], ["C", 0.6667, 0.8333, 0.1813], ["C", 0.5, 1.0, 0.1813], ["C", 0.6667, 0.3333, 0.1813], ["C", 0.8333, 0.6667, 0.1813], ["C", 0.8333, 0.1667, 0.1813], ["Si", 1.0, 0.5, 0.2233], ["Si", 0.1667, 0.8333, 0.2233], ["Si", 0.0, 0.0, 0.2233], ["Si", 0.1667, 0.3333, 0.2233], ["Si", 0.3333, 0.6667, 0.2233], ["Si", 0.3333, 0.1667, 0.2233], ["Si", 0.5, 0.5, 0.2233], ["Si", 0.6667, 0.8333, 0.2233], ["Si", 0.5, 1.0, 0.2233], ["Si", 0.6667, 0.3333, 0.2233], ["Si", 0.8333, 0.6667, 0.2233], ["Si", 0.8333, 0.1667, 0.2233], ["C", 0.1667, 0.6667, 0.2373], ["C", 0.3333, 0.0, 0.2373], ["C", 0.1667, 0.1667, 0.2373], ["C", 0.3333, 0.5, 0.2373], ["C", 0.5, 0.8333, 0.2373], ["C", 0.5, 0.3333, 0.2373], ["C", 0.6667, 0.6667, 0.2373], ["C", 0.8333, 0.0, 0.2373], ["C", 0.6667, 0.1667, 0.2373], ["C", 0.8333, 0.5, 0.2373], ["C", 0.0, 0.8333, 0.2373], ["C", 0.0, 0.3333, 0.2373], ["H", 0.1667, 0.6667, 0.261], ["H", 0.3333, 0.0, 0.261], ["H", 0.1667, 0.1667, 0.261], ["H", 0.3333, 0.5, 0.261], ["H", 0.5, 0.8333, 0.261], ["H", 0.5, 0.3333, 0.261], ["H", 0.6667, 0.6667, 0.261], ["H", 0.8333, 0.0, 0.261], ["H", 0.6667, 0.1667, 0.261], ["H", 0.8333, 0.5, 0.261], ["H", 0.0, 0.8333, 0.261], ["H", 0.0, 0.3333, 0.261], ["B", 0.9365, 0.2873, 0.9093], ["B", 0.0479, 0.5649, 0.8051], ["O", 0.8906, 0.1577, 0.7262], ["O", 0.8496, 0.6857, 0.6453], ["O", 0.0531, 0.4271, 0.9025], ["O", 0.7252, 0.4544, 0.6987], ["O", 0.5728, 0.277, 0.7594], ["O", 0.3526, 0.1956, 0.7128], ["O", 0.166, 0.6749, 0.9221], ["O", 0.1831, 0.6118, 0.8171], ["B", 0.8822, 0.1095, 0.8685], ["B", 0.8587, 0.4682, 0.7873], ["O", 0.0044, 0.6079, 0.7797], ["B", 0.0324, 0.1812, 0.9497], ["O", 0.9608, 0.5099, 0.7153], ["O", 0.3078, 0.832, 0.7705], ["B", 0.1589, 0.6568, 0.954], ["O", 0.2911, 0.6611, 0.9644], ["O", 0.6915, 0.3152, 0.644], ["O", 0.8783, 0.9535, 0.7907], ["O", 0.1688, 0.2109, 0.8121], ["B", 0.5423, 0.9571, 0.8834], ["O", 0.5105, 0.1801, 0.8473], ["O", 0.9714, 0.1561, 0.8442], ["O", 0.6965, 0.944, 0.7424], ["O", 0.3256, 0.1794, 0.7663], ["O", 0.857, 0.7418, 0.7462], ["B", 0.7791, 0.2691, 0.6572], ["O", 0.0886, 0.1804, 0.6883], ["O", 0.7197, 0.7226, 0.6842], ["O", 0.0483, 0.5226, 0.6433], ["B", 0.5729, 0.8781, 0.7595], ["O", 0.3104, 0.662, 0.6397], ["O", 0.1787, 0.1406, 0.8602], ["O", 0.2456, 0.1012, 0.9073], ["O", 0.5948, 0.5506, 0.738], ["O", 0.818, 0.304, 0.9238], ["B", 0.4811, 0.0472, 0.8378], ["O", 0.8197, 0.1801, 0.6429], ["O", 0.1998, 0.8522, 0.6425], ["Dy", 0.4091, 0.3334, 0.8534], ["B", 0.1533, 0.5693, 0.9028], ["O", 0.8225, 0.3519, 0.767], ["O", 0.325, 0.1612, 0.6449], ["O", 0.3317, 0.464, 0.708], ["O", 0.5923, 0.8731, 0.8964], ["B", 0.7252, 0.6424, 0.7416], ["O", 0.5223, 0.3501, 0.8953], ["O", 0.209, 0.4345, 0.7922], ["B", 0.3243, 0.7265, 0.754], ["O", 0.5051, 0.4935, 0.6465], ["O", 0.33, 0.4379, 0.8874], ["O", 0.4651, 0.9719, 0.6436], ["B", 0.7757, 0.2722, 0.9526], ["O", 0.3136, 0.9101, 0.688], ["O", 0.3968, 0.9882, 0.8129], ["Dy", 0.6584, 0.2662, 0.8867], ["O", 0.6883, 0.3209, 0.9639], ["B", 0.0781, 0.1825, 0.659], ["B", 0.868, 0.8726, 0.8132], ["B", 0.9725, 0.8371, 0.8582], ["O", 0.9945, 0.0491, 0.963], ["O", 0.7558, 0.8014, 0.9176], ["B", 0.8361, 0.4315, 0.6995], ["O", 0.8325, 0.9712, 0.8786], ["O", 0.9217, 0.4512, 0.8154], ["O", 0.1494, 0.3083, 0.9625], ["B", 0.7252, 0.884, 0.8989], ["Dy", 0.3681, 0.3413, 0.9296], ["O", 0.1398, 0.3087, 0.6426], ["B", 0.2982, 0.5228, 0.8706], ["Dy", 0.1814, 0.0184, 0.681], ["O", 0.8493, 0.2064, 0.8814], ["O", 0.5572, 0.9497, 0.7833], ["Dy", 0.9491, 0.0017, 0.7466], ["O", 0.0194, 0.0432, 0.6443], ["O", 0.4824, 0.6927, 0.6837], ["B", 0.3521, 0.5786, 0.6921], ["B", 0.7539, 0.6509, 0.84], ["O", 0.3155, 0.5064, 0.8398], ["O", 0.3326, 0.1591, 0.9625], ["B", 0.2826, 0.1249, 0.7376], ["B", 0.6132, 0.7381, 0.6698], ["B", 0.3344, 0.9079, 0.6591], ["O", 0.8124, 0.7063, 0.9613], ["O", 0.8611, 0.6947, 0.8605], ["B", 0.1568, 0.2878, 0.7878], ["O", 0.5313, 0.9653, 0.8529], ["O", 0.2127, 0.5618, 0.6838], ["B", 0.6914, 0.2636, 0.7549], ["O", 0.9857, 0.9142, 0.8328], ["O", 0.256, 0.6162, 0.8802], ["Dy", 0.3265, 0.9718, 0.9346], ["O", 0.8229, 0.1907, 0.967], ["O", 0.9726, 0.8005, 0.6904], ["O", 0.6731, 0.8285, 0.9641], ["O", 0.5073, 0.0402, 0.9007], ["B", 0.4188, 0.9216, 0.7895], ["O", 0.4905, 0.3537, 0.8009], ["O", 0.1528, 0.9923, 0.7348], ["O", 0.8373, 0.3159, 0.6843], ["B", 0.4629, 0.2696, 0.7747], ["B", 0.0913, 0.1486, 0.8373], ["Dy", 0.5099, 0.4172, 0.6935], ["B", 0.2356, 0.5183, 0.8167], ["B", 0.1617, 0.0457, 0.8837], ["O", 0.7446, 0.7406, 0.82], ["B", 0.7537, 0.0921, 0.7344], ["O", 0.1648, 0.8017, 0.9648], ["O", 0.0277, 0.5332, 0.9649], ["O", 0.2094, 0.6244, 0.7403], ["B", 0.8512, 0.7376, 0.6736], ["Dy", 0.0665, 0.7259, 0.7334], ["O", 0.9805, 0.1918, 0.923], ["B", 0.6319, 0.4542, 0.808], ["O", 0.6451, 0.5043, 0.8377], ["O", 0.462, 0.7466, 0.7514], ["O", 0.6658, 0.1493, 0.7371], ["O", 0.1042, 0.2345, 0.7611], ["B", 0.1856, 0.5815, 0.6552], ["O", 0.747, 0.5044, 0.791], ["O", 0.6504, 0.8211, 0.6444], ["O", 0.0709, 0.8983, 0.8804], ["B", 0.7456, 0.7757, 0.9479], ["O", 0.4931, 0.0047, 0.9642], ["O", 0.4912, 0.4927, 0.9629], ["Dy", 0.0895, 0.3807, 0.7203]]}, "structure_after_r2scan": {"lattice_angstrom": [[9.228, 5.328, 0.0], [-9.228, 5.328, 0.0], [0.0, 0.0, 45.101]], "sites_fractional": [["Si", 0.0081, 0.5049, 0.607], ["Si", 0.1734, 0.838, 0.6061], ["Si", 0.0044, 0.0068, 0.6073], ["Si", 0.1628, 0.3275, 0.6069], ["Si", 0.331, 0.665, 0.6044], ["Si", 0.3356, 0.1675, 0.6094], ["Si", 0.5022, 0.4971, 0.6107], ["Si", 0.6622, 0.8286, 0.6083], ["Si", 0.4942, 0.9944, 0.6068], ["Si", 0.6694, 0.3291, 0.6083], ["Si", 0.836, 0.6712, 0.6098], ["Si", 0.8292, 0.1664, 0.6067], ["C", 0.1671, 0.6696, 0.5916], ["C", 0.335, 0.0034, 0.5926], ["C", 0.17, 0.1676, 0.5929], ["C", 0.3332, 0.4962, 0.5947], ["C", 0.4998, 0.8313, 0.5931], ["C", 0.5037, 0.3329, 0.5953], ["C", 0.6675, 0.6653, 0.5949], ["C", 0.8318, 0.9989, 0.5952], ["C", 0.6627, 0.162, 0.5932], ["C", 0.8365, 0.5023, 0.596], ["C", 0.0025, 0.8366, 0.5952], ["C", 0.9988, 0.3333, 0.5934], ["Si", 0.1663, 0.6672, 0.5508], ["Si", 0.3338, 0.0013, 0.5515], ["Si", 0.1677, 0.1668, 0.5516], ["Si", 0.3336, 0.4985, 0.5522], ["Si", 0.5002, 0.8331, 0.5515], ["Si", 0.5006, 0.333, 0.5528], ["Si", 0.6666, 0.6659, 0.5526], ["Si", 0.8328, 0.9995, 0.5523], ["Si", 0.6651, 0.1655, 0.5516], ["Si", 0.8337, 0.5007, 0.5527], ["Si", 0.0004, 0.8341, 0.5523], ["Si", 0.9998, 0.3334, 0.5517], ["C", 0.1667, 0.5, 0.538], ["C", 0.3333, 0.8333, 0.538], ["C", 0.1667, 1.0, 0.538], ["C", 0.3333, 0.3333, 0.538], ["C", 0.5, 0.6667, 0.538], ["C", 0.5, 0.1667, 0.538], ["C", 0.6667, 0.5, 0.538], ["C", 0.8333, 0.8333, 0.538], ["C", 0.6667, 1.0, 0.538], ["C", 0.8333, 0.3333, 0.538], ["C", 0.0, 0.6667, 0.538], ["C", 0.0, 0.1667, 0.538], ["Si", 0.1667, 0.5, 0.496], ["Si", 0.3333, 0.8333, 0.496], ["Si", 0.1667, 1.0, 0.496], ["Si", 0.3333, 0.3333, 0.496], ["Si", 0.5, 0.6667, 0.496], ["Si", 0.5, 0.1667, 0.496], ["Si", 0.6667, 0.5, 0.496], ["Si", 0.8333, 0.8333, 0.496], ["Si", 0.6667, 1.0, 0.496], ["Si", 0.8333, 0.3333, 0.496], ["Si", 0.0, 0.6667, 0.496], ["Si", 0.0, 0.1667, 0.496], ["C", 0.1667, 0.6667, 0.482], ["C", 0.3333, 0.0, 0.482], ["C", 0.1667, 0.1667, 0.482], ["C", 0.3333, 0.5, 0.482], ["C", 0.5, 0.8333, 0.482], ["C", 0.5, 0.3333, 0.482], ["C", 0.6667, 0.6667, 0.482], ["C", 0.8333, 0.0, 0.482], ["C", 0.6667, 0.1667, 0.482], ["C", 0.8333, 0.5, 0.482], ["C", 0.0, 0.8333, 0.482], ["C", 0.0, 0.3333, 0.482], ["Si", 0.1667, 0.6667, 0.4401], ["Si", 0.3333, 0.0, 0.4401], ["Si", 0.1667, 0.1667, 0.4401], ["Si", 0.3333, 0.5, 0.4401], ["Si", 0.5, 0.8333, 0.4401], ["Si", 0.5, 0.3333, 0.4401], ["Si", 0.6667, 0.6667, 0.4401], ["Si", 0.8333, 0.0, 0.4401], ["Si", 0.6667, 0.1667, 0.4401], ["Si", 0.8333, 0.5, 0.4401], ["Si", 0.0, 0.8333, 0.4401], ["Si", 0.0, 0.3333, 0.4401], ["C", 1.0, 0.5, 0.4263], ["C", 0.1667, 0.8333, 0.4263], ["C", 0.0, 0.0, 0.4263], ["C", 0.1667, 0.3333, 0.4263], ["C", 0.3333, 0.6667, 0.4263], ["C", 0.3333, 0.1667, 0.4263], ["C", 0.5, 0.5, 0.4263], ["C", 0.6667, 0.8333, 0.4263], ["C", 0.5, 1.0, 0.4263], ["C", 0.6667, 0.3333, 0.4263], ["C", 0.8333, 0.6667, 0.4263], ["C", 0.8333, 0.1667, 0.4263], ["Si", 1.0, 0.5, 0.3843], ["Si", 0.1667, 0.8333, 0.3843], ["Si", 0.0, 0.0, 0.3843], ["Si", 0.1667, 0.3333, 0.3843], ["Si", 0.3333, 0.6667, 0.3843], ["Si", 0.3333, 0.1667, 0.3843], ["Si", 0.5, 0.5, 0.3843], ["Si", 0.6667, 0.8333, 0.3843], ["Si", 0.5, 1.0, 0.3843], ["Si", 0.6667, 0.3333, 0.3843], ["Si", 0.8333, 0.6667, 0.3843], ["Si", 0.8333, 0.1667, 0.3843], ["C", 0.1667, 0.6667, 0.3703], ["C", 0.3333, 0.0, 0.3703], ["C", 0.1667, 0.1667, 0.3703], ["C", 0.3333, 0.5, 0.3703], ["C", 0.5, 0.8333, 0.3703], ["C", 0.5, 0.3333, 0.3703], ["C", 0.6667, 0.6667, 0.3703], ["C", 0.8333, 0.0, 0.3703], ["C", 0.6667, 0.1667, 0.3703], ["C", 0.8333, 0.5, 0.3703], ["C", 0.0, 0.8333, 0.3703], ["C", 0.0, 0.3333, 0.3703], ["H", 0.1667, 0.6667, 0.3466], ["H", 0.3333, 0.0, 0.3466], ["H", 0.1667, 0.1667, 0.3466], ["H", 0.3333, 0.5, 0.3466], ["H", 0.5, 0.8333, 0.3466], ["H", 0.5, 0.3333, 0.3466], ["H", 0.6667, 0.6667, 0.3466], ["H", 0.8333, 0.0, 0.3466], ["H", 0.6667, 0.1667, 0.3466], ["H", 0.8333, 0.5, 0.3466], ["H", 0.0, 0.8333, 0.3466], ["H", 0.0, 0.3333, 0.3466], ["Si", 0.0045, 0.5053, 0.0004], ["Si", 0.1648, 0.8274, 0.0008], ["Si", 0.0008, 0.0088, 0.9995], ["Si", 0.1655, 0.3307, 0.0], ["Si", 0.328, 0.6653, 0.0001], ["Si", 0.3335, 0.1622, 0.9988], ["Si", 0.4984, 0.4975, 0.9985], ["Si", 0.6652, 0.8311, 0.0003], ["Si", 0.4991, 0.9991, 0.9997], ["Si", 0.6691, 0.3308, 0.0001], ["Si", 0.8283, 0.6725, 0.998], ["Si", 0.8291, 0.1679, 0.0032], ["C", 0.1658, 0.6664, 0.0163], ["C", 0.3306, 0.9968, 0.0138], ["C", 0.1695, 0.1676, 0.0139], ["C", 0.3317, 0.4987, 0.0127], ["C", 0.4988, 0.8314, 0.013], ["C", 0.5007, 0.3309, 0.0125], ["C", 0.663, 0.6643, 0.0141], ["C", 0.8316, 0.0004, 0.0141], ["C", 0.6632, 0.1653, 0.0156], ["C", 0.8336, 0.5044, 0.0119], ["C", 0.9991, 0.837, 0.0116], ["C", 0.0009, 0.3348, 0.0141], ["Si", 0.1667, 0.6666, 0.0567], ["Si", 0.3327, 0.9994, 0.0556], ["Si", 0.1675, 0.1666, 0.0557], ["Si", 0.3329, 0.4996, 0.0552], ["Si", 0.4996, 0.8327, 0.0554], ["Si", 0.5002, 0.3326, 0.0551], ["Si", 0.6657, 0.6656, 0.0556], ["Si", 0.8329, 0.9997, 0.056], ["Si", 0.6653, 0.1661, 0.0565], ["Si", 0.8332, 0.5014, 0.055], ["Si", 0.9998, 0.8341, 0.055], ["Si", 0.0009, 0.3343, 0.056], ["C", 0.1667, 0.5, 0.0697], ["C", 0.3333, 0.8333, 0.0697], ["C", 0.1667, 1.0, 0.0697], ["C", 0.3333, 0.3333, 0.0697], ["C", 0.5, 0.6667, 0.0697], ["C", 0.5, 0.1667, 0.0697], ["C", 0.6667, 0.5, 0.0697], ["C", 0.8333, 0.8333, 0.0697], ["C", 0.6667, 1.0, 0.0697], ["C", 0.8333, 0.3333, 0.0697], ["C", 0.0, 0.6667, 0.0697], ["C", 0.0, 0.1667, 0.0697], ["Si", 0.1667, 0.5, 0.1117], ["Si", 0.3333, 0.8333, 0.1117], ["Si", 0.1667, 1.0, 0.1117], ["Si", 0.3333, 0.3333, 0.1117], ["Si", 0.5, 0.6667, 0.1117], ["Si", 0.5, 0.1667, 0.1117], ["Si", 0.6667, 0.5, 0.1117], ["Si", 0.8333, 0.8333, 0.1117], ["Si", 0.6667, 1.0, 0.1117], ["Si", 0.8333, 0.3333, 0.1117], ["Si", 0.0, 0.6667, 0.1117], ["Si", 0.0, 0.1667, 0.1117], ["C", 0.1667, 0.6667, 0.1256], ["C", 0.3333, 0.0, 0.1256], ["C", 0.1667, 0.1667, 0.1256], ["C", 0.3333, 0.5, 0.1256], ["C", 0.5, 0.8333, 0.1256], ["C", 0.5, 0.3333, 0.1256], ["C", 0.6667, 0.6667, 0.1256], ["C", 0.8333, 0.0, 0.1256], ["C", 0.6667, 0.1667, 0.1256], ["C", 0.8333, 0.5, 0.1256], ["C", 0.0, 0.8333, 0.1256], ["C", 0.0, 0.3333, 0.1256], ["Si", 0.1667, 0.6667, 0.1675], ["Si", 0.3333, 0.0, 0.1675], ["Si", 0.1667, 0.1667, 0.1675], ["Si", 0.3333, 0.5, 0.1675], ["Si", 0.5, 0.8333, 0.1675], ["Si", 0.5, 0.3333, 0.1675], ["Si", 0.6667, 0.6667, 0.1675], ["Si", 0.8333, 0.0, 0.1675], ["Si", 0.6667, 0.1667, 0.1675], ["Si", 0.8333, 0.5, 0.1675], ["Si", 0.0, 0.8333, 0.1675], ["Si", 0.0, 0.3333, 0.1675], ["C", 1.0, 0.5, 0.1813], ["C", 0.1667, 0.8333, 0.1813], ["C", 0.0, 0.0, 0.1813], ["C", 0.1667, 0.3333, 0.1813], ["C", 0.3333, 0.6667, 0.1813], ["C", 0.3333, 0.1667, 0.1813], ["C", 0.5, 0.5, 0.1813], ["C", 0.6667, 0.8333, 0.1813], ["C", 0.5, 1.0, 0.1813], ["C", 0.6667, 0.3333, 0.1813], ["C", 0.8333, 0.6667, 0.1813], ["C", 0.8333, 0.1667, 0.1813], ["Si", 1.0, 0.5, 0.2233], ["Si", 0.1667, 0.8333, 0.2233], ["Si", 0.0, 0.0, 0.2233], ["Si", 0.1667, 0.3333, 0.2233], ["Si", 0.3333, 0.6667, 0.2233], ["Si", 0.3333, 0.1667, 0.2233], ["Si", 0.5, 0.5, 0.2233], ["Si", 0.6667, 0.8333, 0.2233], ["Si", 0.5, 1.0, 0.2233], ["Si", 0.6667, 0.3333, 0.2233], ["Si", 0.8333, 0.6667, 0.2233], ["Si", 0.8333, 0.1667, 0.2233], ["C", 0.1667, 0.6667, 0.2373], ["C", 0.3333, 0.0, 0.2373], ["C", 0.1667, 0.1667, 0.2373], ["C", 0.3333, 0.5, 0.2373], ["C", 0.5, 0.8333, 0.2373], ["C", 0.5, 0.3333, 0.2373], ["C", 0.6667, 0.6667, 0.2373], ["C", 0.8333, 0.0, 0.2373], ["C", 0.6667, 0.1667, 0.2373], ["C", 0.8333, 0.5, 0.2373], ["C", 0.0, 0.8333, 0.2373], ["C", 0.0, 0.3333, 0.2373], ["H", 0.1667, 0.6667, 0.261], ["H", 0.3333, 0.0, 0.261], ["H", 0.1667, 0.1667, 0.261], ["H", 0.3333, 0.5, 0.261], ["H", 0.5, 0.8333, 0.261], ["H", 0.5, 0.3333, 0.261], ["H", 0.6667, 0.6667, 0.261], ["H", 0.8333, 0.0, 0.261], ["H", 0.6667, 0.1667, 0.261], ["H", 0.8333, 0.5, 0.261], ["H", 0.0, 0.8333, 0.261], ["H", 0.0, 0.3333, 0.261], ["B", 0.9415, 0.279, 0.9094], ["B", 0.0368, 0.5352, 0.808], ["O", 0.8836, 0.144, 0.7255], ["O", 0.8517, 0.6908, 0.6459], ["O", 0.0569, 0.4199, 0.9033], ["O", 0.7321, 0.4571, 0.6989], ["O", 0.5805, 0.2824, 0.7568], ["O", 0.3521, 0.1811, 0.7122], ["O", 0.1752, 0.6696, 0.9214], ["O", 0.17, 0.5721, 0.8191], ["B", 0.8936, 0.1048, 0.8675], ["B", 0.8498, 0.449, 0.79], ["O", 0.0001, 0.5859, 0.7827], ["B", 0.037, 0.1763, 0.95], ["O", 0.9626, 0.5005, 0.7167], ["O", 0.3081, 0.8028, 0.7716], ["B", 0.1627, 0.6524, 0.9537], ["O", 0.2952, 0.6603, 0.9645], ["O", 0.6901, 0.3128, 0.6445], ["O", 0.8945, 0.9416, 0.7815], ["O", 0.1468, 0.1613, 0.8065], ["B", 0.5496, 0.9442, 0.8832], ["O", 0.5178, 0.166, 0.846], ["O", 0.9826, 0.1505, 0.8436], ["O", 0.6893, 0.925, 0.7397], ["O", 0.3316, 0.1461, 0.7656], ["O", 0.8579, 0.7094, 0.7448], ["B", 0.778, 0.266, 0.6573], ["O", 0.0836, 0.166, 0.6887], ["O", 0.7085, 0.7149, 0.684], ["O", 0.0452, 0.5187, 0.6435], ["B", 0.5727, 0.8541, 0.7582], ["O", 0.3065, 0.6604, 0.6401], ["O", 0.1819, 0.1155, 0.8556], ["O", 0.25, 0.0816, 0.9033], ["O", 0.5907, 0.5344, 0.7367], ["O", 0.8201, 0.294, 0.9234], ["B", 0.4892, 0.0326, 0.8371], ["O", 0.8189, 0.1778, 0.643], ["O", 0.202, 0.8512, 0.6425], ["Dy", 0.4067, 0.3087, 0.8542], ["B", 0.1607, 0.5604, 0.9028], ["O", 0.8167, 0.3333, 0.7697], ["O", 0.3296, 0.1633, 0.6453], ["O", 0.3307, 0.4496, 0.7047], ["O", 0.6014, 0.863, 0.8963], ["B", 0.7245, 0.6155, 0.7395], ["O", 0.5283, 0.3344, 0.895], ["O", 0.1809, 0.3906, 0.7922], ["B", 0.3249, 0.6961, 0.7553], ["O", 0.5075, 0.4934, 0.6464], ["O", 0.3273, 0.4128, 0.888], ["O", 0.4685, 0.9701, 0.643], ["B", 0.7787, 0.267, 0.9524], ["O", 0.3193, 0.8989, 0.6875], ["O", 0.4036, 0.9681, 0.8126], ["Dy", 0.6644, 0.2496, 0.8859], ["O", 0.6931, 0.3183, 0.9636], ["B", 0.0768, 0.1728, 0.659], ["B", 0.8664, 0.8717, 0.8061], ["B", 0.9514, 0.8362, 0.856], ["O", 0.9978, 0.0445, 0.9633], ["O", 0.7693, 0.8007, 0.9181], ["B", 0.8392, 0.4283, 0.6999], ["O", 0.8415, 0.9656, 0.8781], ["O", 0.9068, 0.4287, 0.8185], ["O", 0.152, 0.3042, 0.9626], ["B", 0.7361, 0.8784, 0.8989], ["Dy", 0.3779, 0.3313, 0.9301], ["O", 0.1371, 0.3012, 0.6434], ["B", 0.2915, 0.4929, 0.8706], ["Dy", 0.1867, 0.0069, 0.6796], ["O", 0.8584, 0.1997, 0.8808], ["O", 0.5595, 0.9235, 0.7829], ["Dy", 0.95, 0.9784, 0.7355], ["O", 0.0209, 0.037, 0.6441], ["O", 0.4746, 0.6879, 0.6834], ["B", 0.3476, 0.5675, 0.6906], ["B", 0.7324, 0.6554, 0.8348], ["O", 0.2957, 0.4605, 0.84], ["O", 0.3313, 0.1503, 0.9621], ["B", 0.2864, 0.1021, 0.7366], ["B", 0.6042, 0.7319, 0.6692], ["B", 0.3393, 0.9004, 0.6584], ["O", 0.8162, 0.7014, 0.9618], ["O", 0.8343, 0.6976, 0.8565], ["B", 0.1439, 0.2487, 0.7842], ["O", 0.5421, 0.9542, 0.8526], ["O", 0.2074, 0.5514, 0.6838], ["B", 0.6903, 0.2523, 0.7553], ["O", 0.9726, 0.9209, 0.8302], ["O", 0.2626, 0.5969, 0.88], ["Dy", 0.3304, 0.9633, 0.9345], ["O", 0.8262, 0.187, 0.9671], ["O", 0.9609, 0.8248, 0.691], ["O", 0.679, 0.826, 0.964], ["O", 0.5109, 0.0255, 0.9002], ["B", 0.4228, 0.8974, 0.7896], ["O", 0.4832, 0.3302, 0.7998], ["O", 0.1594, 0.968, 0.7332], ["O", 0.8365, 0.3115, 0.6846], ["B", 0.4645, 0.2508, 0.7733], ["B", 0.077, 0.1039, 0.833], ["Dy", 0.509, 0.4024, 0.6911], ["B", 0.2137, 0.4716, 0.8171], ["B", 0.1611, 0.0264, 0.8802], ["O", 0.7384, 0.7453, 0.813], ["B", 0.7478, 0.0754, 0.7345], ["O", 0.1665, 0.7976, 0.9643], ["O", 0.0313, 0.5298, 0.9645], ["O", 0.2067, 0.5924, 0.7427], ["B", 0.8447, 0.7451, 0.6733], ["Dy", 0.0731, 0.7072, 0.7383], ["O", 0.9842, 0.1839, 0.9231], ["B", 0.6182, 0.4443, 0.8068], ["O", 0.616, 0.5121, 0.8337], ["O", 0.4626, 0.7193, 0.7514], ["O", 0.661, 0.1331, 0.739], ["O", 0.1131, 0.2127, 0.7555], ["B", 0.1816, 0.5767, 0.6553], ["O", 0.7439, 0.4929, 0.7934], ["O", 0.6449, 0.8172, 0.6443], ["O", 0.0535, 0.8825, 0.8775], ["B", 0.7531, 0.7734, 0.9484], ["O", 0.4976, 0.0045, 0.9642], ["O", 0.4925, 0.4872, 0.9627], ["Dy", 0.0887, 0.3615, 0.7187]]}, "definitions": "The barrier for holes is the channel's valence edge less the insulator's, and that for electrons is the insulator's conduction edge less the channel's. By our own rule, the glass's valence edge passes over one filled level for every 20 anions, which in oxides usually puts it 0.2 to 0.7 eV under the highest, and with nitrogen can put it further. Its conduction edge passes over up to as many empty levels that are spread over fewer than ten atoms.", "run_times": ["r²SCAN and HSE06 on the channel's crystal in our DFT code (8 atoms): 8 s on 16 vCPUs (Intel Xeon).", "melt, quench and vibrations of the glass with PET-MAD, 6 runs (125 atoms): 2,394 to 2,657 s each on 4 vCPUs (AMD EPYC).", "r²SCAN relaxation of the glass in our DFT code, 6 runs (125 atoms): 428 to 557 s each on 16 vCPUs (AMD EPYC, Intel Xeon).", "levels of the glass in our DFT code, once with HSE06 and twice with dielectric-dependent PBE0, 6 runs (125 atoms): 253 to 632 s each on 16 vCPUs (AMD EPYC, Intel Xeon).", "melt and quench of the insulator on the channel with PET-MAD, 10 runs (295 atoms): 1,075 to 2,042 s each on 16 vCPUs (AMD EPYC, Intel Xeon).", "r²SCAN relaxation of the stack in our DFT code, 10 runs (391 atoms): 254 to 559 s each on 16 vCPUs (AMD EPYC, Intel Xeon)."]}